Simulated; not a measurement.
{"formula": "Ba2ZnFeO6", "space_group": "Fm-3m", "property": "optical response and colour of a metal", "method": {"name": "r²SCAN+U (U = 2.5 eV on Fe)", "program": "dft", "known_error": "In our tests on 21 metals, its reflectance near 633 nm missed the measured one by 4 percentage points in the median, but by 19 to 28 in copper, TiN and AuAl₂, and in an earlier test by 38 in VN."}, "notes": ["The spectrum is that of independent particles, without local fields or spin–orbit coupling. The free electrons' damping isn't calculated, but taken as 0.1 eV. The transitions between bands are smeared by 0.1 eV, and their lifetimes, which would smooth peaks and dips, are left out.", "A reflectance is a flat surface's at normal incidence, and the colour is that of its mirror reflection in daylight. They and ε are means over polarisations. The film is free-standing and has that mean ε, and the sunlight is AM1.5G. The sphere is far smaller than the wavelength, and a value for a range is a mean over photon energy. The dip is the lowest clear local minimum from 390 to 750 nm, and its place is only rough.", "These are the figures of the magnetic order that is given, and can change much with that order. The plasma energy and colour can be far off if the moments are false.", "The lowest plasmon is taken as the first energy at which ε₁ rises through zero with an ε₂ under 2, or under 5 if that zero is sharp.", "The remaining notes are on the crystal's structure and ground state.", "r²SCAN+U can choose the wrong magnetic order, or give one to a crystal that really has none."], "caution": "The crystal's structure or ground state is in some doubt; see the notes after the results.", "structure": {"cell": {"a": 7.969}, "sites": [["Ba", "8c", 0.25, 0.25, 0.25], ["Zn", "4a", 0, 0, 0], ["Fe", "4b", 0.5, 0.5, 0.5], ["O", "24e", 0.2637, 0, 0]], "relaxed_in": "r²SCAN+U (U = 2.5 eV on Fe)", "starting_structure": "a calculated one from the Alexandria database"}, "values": {"unscreened_plasma_energy_of_free_electrons_eV": 1.82, "lowest_plasmon_eV": null, "interband_onset_eV": null, "reflectance_percent": {"450 nm": 21, "550 nm": 26, "633 nm": 30, "650 nm": 33}, "permittivity_at_633_nm": {"ε1": 0.95, "ε2": 5.8}, "dip_in_reflectance": {"wavelength_nm": 460, "reflectance_percent": 18}, "interband_ε2": {"0.5 eV": 7.5, "0.75 eV": 2.5, "1 eV": 3.8, "1.25 eV": 6.3, "1.5 eV": 14, "2 eV": 5.3, "3 eV": 7.0, "5 eV": 2.3}, "colour_CIELAB": {"L*": 58, "a*": -1, "b*": 5, "C*": 5}, "sunlight_absorbed_by_an_opaque_piece_percent": 67, "daylight_through_a_10_nm_film_percent": 59, "absorption_of_a_small_sphere_in_water_um2_per_um3": {"400 to 700 nm": 19, "700 to 1350 nm": 7.3}, "mean_interband_ε2_from_800_to_2500_nm": 5.9}, "ground_state": {"method": "r²SCAN+U", "program": "dft", "energy_above_hull_meV_per_atom": 114, "magnetic_order": "ferromagnetic"}, "notes_on_the_results": {"notes": ["The mean ε₁ first rises through zero at 0.78 eV, but with an ε₂ of 3.1 that is too damped to count as a plasmon. With such a loss a zero counts only if its width is under a fifth of its energy, and this one's width is 0.16 eV, which depends on the assumed damping. The mean ε has no plasmon up to 24 eV.", "Up to 8 eV, the mean ε₂ of the transitions between bands has local peaks of 14 at 1.6 eV, 7.3 at 3.3 eV and 2.3 at 4.9 eV. It is already over 1 at 0.3 eV, the lowest energy that is looked at, so no onset is given.", "Between 0.5 and 5 eV, a small sphere of it in water absorbs with its most prominent peak at 3.80 eV, where its cross-section for each volume is 72 μm² per μm³ and ε is −0.80 + 3.6i. The sphere's plasmon needs ε₁ near −3.5 and a small ε₂.", "The remaining notes are on the crystal's structure and ground state.", "The Fe ions lie on a symmetry axis and, by a rough count from the net moment, may have their d level partly filled. Uniform strains that split it led to no clearly lower state, but no run started from a Jahn–Teller distortion that alternates from ion to ion. So r²SCAN+U could have missed a gap that needs such a distortion, or an order of the orbitals or charges.", "The crystal comes out as a metal with its U, which suits insulators: a U favours moments, and an order of charges or orbitals that would open a gap can be missed."]}, "run_times": {"this_property": ["r²SCAN+U single point with independent-particle optics (10 atoms, 9×9×9 k-mesh, 101 bands, k·p interpolation between the k-points, spin-polarised): 97 s on 4 vCPUs (Intel Xeon)."]}}